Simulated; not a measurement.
{"material": "amorphous SiO₂/largely crystalline HfO₂ with an oxide layer of Pr, at 3.6×10¹⁴ cations/cm²", "family": "thinner and thicker dipole layers between amorphous silica and largely crystalline hafnia", "design": {"dopant": "Pr", "codopant": null, "share": 50, "cations": 4}, "added_cations_1e14_per_cm2": {"Pr": 3.63}, "method": "Learned potentials made this structure. NEP89 quenched the two films, and PET-MAD relaxed them, and then, with every mass set to 25 u, melted the middle of the stack at 5000 K, held it at 3200 K for 4.5 ps, cooled it to 1400 K in 9 ps and then to 100 K, and relaxed it. r²SCAN in our DFT code at 500 eV (PAW, Γ point, dipole correction) then relaxed it for up to 12 steps, towards 0.12 eV/Å. Atoms tagged 0 stayed where the potentials put them, and those tagged 2 moved as one body. The undoped stacks' and crystalline oxides' values were calculated beforehand in our DFT code, with the same PAW files. A threshold shift is the vacuum step of a blank, which is the same stack with a layer of HfO₂, less this stack's. The learned potential is poor for open 4f shells, so it melted La in place of Pr, and only the DFT relaxation tells the two apart. There Pr is trivalent, with its 4f electrons held in the core, so their levels are left out of the gap. The blank's layer has as many cations as this one. What HSE06 adds to the blank is taken from a blank with eight. No cell was tested for whether bonds still join the silica to the hafnia.", "check_against_measurements": "At this dose the method failed its check. With La, Al and Y, mean shifts from the blank were 0.165 V off, where predicting no shift gives 0.166, though the three came out in the measured order. From the stack with no layer, which wasn't the check's zero, they were 0.05 V off. The measured values were interpolated or scaled from other doses, and the other elements and quantities are unchecked at this one. No measured shift was compared for Pr.", "limits": "There is no silicon channel, gate metal or fixed charge, and the layer was put at the interface by hand. The potentials have no explicit long-range electrostatics. PET-MAD's energies favour large dipoles more than r²SCAN's do, so it probably exaggerates differences between layers. The slab's free faces can set its gap. The melt's height is fixed by an assumed volume for each oxide, which the added thickness mostly repeats.", "note": "This is one small glass. Its step scatters from glass to glass by 0.6 to 1.2 V, depending on the layer, so only the mean of many is a prediction. A state's shares are as our DFT code divides it among the atoms, and another division would give other shares.", "caution": "Some of these results are doubtful; see the notes after them.", "zero_of_the_shifts": "The blank only adds HfO₂ to HfO₂, which should shift nothing, yet its vacuum step lies 0.21 ± 0.05 V from that of the stack with no layer, for an unknown cause. So the zero of these shifts is unsure by about that much, and those from the blank were mostly more negative than the measured ones.", "threshold_shift_of_all_cells_V": {"mean": -0.309, "standard_error": 0.072, "cells": 127, "mean_from_the_stack_with_no_layer": -0.095}, "r2SCAN": {"vacuum_step_hafnia_less_silica_eV": -2.151, "slab_gap_eV": 3.01, "highest_filled_state_shares": {"O": 0.95, "Si": 0.03, "Hf": 0.0, "Pr": 0.02}, "lowest_empty_state_shares": {"O": 0.42, "Si": 0.0, "Hf": 0.58, "Pr": 0.01}, "threshold_shift_V": 0.282, "largest_force_left_eV_per_angstrom": 0.091, "dopants": {"Pr": {"effective_coordination_number": 5.41, "oxygen_bond_angstrom": 2.428, "share_of_its_oxygens_on_Si": 0.5, "share_of_its_oxygens_on_Hf": 0.55}}, "Si_O_Si_bridges": 42, "oxygens_on_one_Si": 12, "O_O_bonds": 0}, "structure_from_the_learned_potentials": {"cell_angstrom": [10.5, 10.5, 28.0], "elements": "O O O O Si O O Si Si Si O O Si O O O O Si Si O O O O O Si Si O Si O O O O O Si Si Si O Si Si Si Si O O O O O O Si O O O O O O O O O O Si Si Si O O Si O O Si O O O Si O O O Hf O O Hf O O O Hf O O Hf O Hf Hf O O O O Hf Hf Hf O O O Hf Hf O O O O O O O Hf Hf Hf Hf O O Hf Hf O O O O Hf O O Hf Hf O Hf O Hf O O O Hf O O O O O O Hf O O O O O O Pr O O O Pr O O Pr Pr", "tags": "0100101111100111011011101001101010000000011100100110101000010000011011102121121212222122211211122112222222111111122211111211211212121212222212111111111111", "positions_angstrom": [[6.782, 2.084, 7.482], [7.709, 6.651, 10.526], [2.41, 1.189, 8.279], [6.141, 0.869, 5.242], [1.429, 6.332, 11.814], [6.708, 7.78, 6.51], [5.666, 7.181, 12.123], [8.909, 10.269, 11.361], [0.346, 4.654, 9.641], [7.267, 6.724, 12.073], [1.262, 3.323, 9.401], [4.824, 8.987, 5.363], [7.979, 6.825, 6.928], [6.386, 2.841, 11.98], [4.71, 5.884, 10.099], [1.537, 3.957, 18.227], [10.348, 5.186, 8.164], [2.528, 2.308, 9.475], [7.687, 8.002, 9.599], [9.706, 1.882, 7.884], [9.848, 9.819, 12.673], [0.419, 7.35, 12.59], [8.718, 8.956, 10.471], [5.014, 4.557, 7.679], [4.226, 10.397, 13.525], [10.426, 5.354, 6.548], [1.465, 5.712, 6.096], [0.089, 3.824, 12.479], [2.235, 9.188, 9.27], [2.702, 5.34, 8.374], [9.976, 4.088, 10.965], [10.083, 3.88, 5.992], [0.764, 2.383, 12.843], [9.359, 0.531, 8.718], [7.016, 2.098, 5.869], [4.957, 0.007, 5.97], [5.346, 5.989, 5.42], [6.513, 0.741, 8.339], [1.21, 9.049, 8.002], [5.143, 7.518, 6.03], [9.977, 2.309, 6.338], [6.207, 8.611, 9.563], [7.557, 0.42, 11.958], [1.44, 4.849, 12.541], [9.336, 6.486, 6.053], [7.905, 10.429, 8.357], [2.889, 0.773, 13.998], [2.366, 6.455, 7.247], [0.948, 1.643, 6.003], [4.947, 0.726, 12.211], [6.023, 1.079, 9.873], [7.331, 5.355, 7.118], [2.973, 6.851, 11.752], [8.602, 1.874, 5.529], [3.794, 3.404, 9.618], [1.222, 7.476, 7.792], [6.362, 3.542, 5.469], [3.753, 7.246, 6.893], [2.174, 0.802, 6.683], [4.466, 6.166, 11.709], [5.979, 4.816, 6.398], [10.334, 9.829, 8.278], [5.356, 10.391, 7.568], [4.13, 4.898, 8.995], [1.809, 9.721, 6.655], [0.952, 6.028, 10.306], [6.301, 1.351, 11.499], [3.577, 0.885, 5.862], [9.526, 0.859, 10.312], [7.431, 5.324, 12.762], [9.71, 8.23, 13.248], [8.545, 7.534, 8.248], [7.612, 5.535, 20.932], [7.218, 1.225, 17.08], [2.36, 6.654, 21.228], [6.284, 4.058, 17.933], [0.719, 0.34, 17.243], [9.362, 1.402, 21.229], [7.274, 7.702, 17.008], [7.61, 8.061, 20.739], [9.848, 8.347, 14.87], [4.11, 4.07, 22.328], [4.102, 2.814, 20.745], [5.861, 8.027, 22.691], [2.36, 1.405, 21.23], [9.431, 6.439, 19.045], [5.862, 6.653, 21.223], [4.11, 9.32, 22.326], [2.363, 5.22, 22.758], [5.621, 5.337, 15.154], [4.817, 2.742, 14.354], [0.607, 8.06, 20.742], [7.575, 2.485, 18.507], [4.046, 7.686, 18.617], [4.079, 0.492, 18.521], [5.864, 5.219, 22.752], [0.608, 2.811, 20.747], [8.205, 7.788, 12.896], [0.664, 5.802, 18.362], [5.862, 1.403, 21.228], [9.361, 2.775, 22.7], [2.358, 8.027, 22.698], [5.86, 10.467, 22.755], [2.362, 10.469, 22.756], [4.11, 0.288, 20.936], [7.61, 2.811, 20.744], [4.292, 6.163, 17.376], [9.324, 7.351, 16.564], [5.83, 1.615, 15.665], [0.379, 2.27, 17.984], [7.228, 8.624, 18.736], [0.719, 7.777, 17.478], [5.39, 9.389, 18.395], [0.61, 9.316, 22.327], [7.611, 9.315, 22.325], [9.362, 10.466, 22.756], [2.417, 6.548, 19.173], [4.282, 1.723, 16.992], [9.369, 1.431, 19.132], [0.626, 9.396, 18.56], [9.123, 9.065, 18.212], [7.611, 0.286, 20.938], [6.284, 5.8, 16.86], [6.227, 4.101, 13.699], [9.36, 8.024, 22.694], [9.238, 4.027, 15.638], [0.221, 2.538, 15.926], [7.612, 4.069, 22.324], [5.71, 1.567, 19.213], [9.36, 5.218, 22.754], [4.499, 4.822, 12.559], [0.611, 4.068, 22.331], [2.776, 9.324, 18.5], [5.86, 2.778, 22.696], [0.028, 5.616, 16.468], [0.611, 0.284, 20.937], [0.613, 5.533, 20.938], [2.36, 2.778, 22.701], [9.363, 6.652, 21.225], [4.102, 8.063, 20.742], [2.426, 1.538, 19.097], [4.11, 5.537, 20.937], [3.716, 9.122, 12.76], [7.423, 3.046, 15.068], [9.678, 4.227, 13.724], [0.718, 0.745, 14.597], [9.166, 3.507, 17.715], [2.743, 1.412, 10.777], [5.962, 6.967, 19.145], [3.223, 2.791, 12.579], [5.342, 10.446, 14.712], [8.171, 5.721, 15.978], [3.892, 3.838, 18.516], [4.063, 9.407, 10.442]]}, "structure_after_r2SCAN": {"cell_angstrom": [10.5, 10.5, 28.0], "elements": "O O O O Si O O Si Si Si O O Si O O O O Si Si O O O O O Si Si O Si O O O O O Si Si Si O Si Si Si Si O O O O O O Si O O O O O O O O O O Si Si Si O O Si O O Si O O O Si O O O Hf O O Hf O O O Hf O O Hf O Hf Hf O O O O Hf Hf Hf O O O Hf Hf O O O O O O O Hf Hf Hf Hf O O Hf Hf O O O O Hf O O Hf Hf O Hf O Hf O O O Hf O O O O O O Hf O O O O O O Pr O O O Pr O O Pr Pr", "tags": "0100101111100111011011101001101010000000011100100110101000010000011011102121121212222122211211122112222222111111122211111211211212121212222212111111111111", "positions_angstrom": [[6.782, 2.084, 7.482], [7.664, 6.618, 10.5], [2.41, 1.189, 8.279], [6.141, 0.869, 5.242], [1.416, 6.23, 11.827], [6.708, 7.78, 6.51], [5.652, 7.091, 12.167], [8.903, 10.205, 11.325], [0.34, 4.625, 9.615], [7.247, 6.678, 12.051], [1.275, 3.307, 9.391], [4.824, 8.987, 5.363], [7.979, 6.825, 6.928], [6.573, 2.77, 11.905], [4.684, 5.92, 10.078], [1.497, 3.805, 17.972], [10.348, 5.186, 8.164], [2.547, 2.308, 9.46], [7.676, 7.977, 9.588], [9.706, 1.882, 7.884], [9.865, 9.754, 12.623], [0.392, 7.247, 12.588], [8.749, 8.893, 10.445], [5.014, 4.557, 7.679], [4.199, 10.332, 13.396], [10.426, 5.354, 6.548], [1.465, 5.712, 6.096], [0.04, 3.702, 12.377], [2.218, 9.188, 9.259], [2.702, 5.34, 8.374], [9.93, 4.029, 10.886], [10.083, 3.88, 5.992], [0.699, 2.258, 12.738], [9.359, 0.531, 8.718], [7.016, 2.098, 5.869], [4.957, 0.007, 5.97], [5.346, 5.989, 5.42], [6.513, 0.741, 8.339], [1.21, 9.049, 8.002], [5.143, 7.518, 6.03], [9.977, 2.309, 6.338], [6.216, 8.618, 9.552], [7.524, 0.282, 11.941], [1.401, 4.711, 12.499], [9.336, 6.486, 6.053], [7.905, 10.429, 8.357], [2.86, 0.67, 13.895], [2.366, 6.455, 7.247], [0.948, 1.643, 6.003], [4.936, 0.762, 12.169], [5.994, 1.043, 9.86], [7.331, 5.355, 7.118], [2.951, 6.718, 11.863], [8.602, 1.874, 5.529], [3.8, 3.406, 9.625], [1.222, 7.476, 7.792], [6.362, 3.542, 5.469], [3.753, 7.246, 6.893], [2.174, 0.802, 6.683], [4.453, 6.107, 11.7], [5.979, 4.816, 6.398], [10.334, 9.829, 8.278], [5.356, 10.391, 7.568], [4.13, 4.898, 8.995], [1.809, 9.721, 6.655], [0.959, 5.973, 10.309], [6.329, 1.289, 11.472], [3.577, 0.885, 5.862], [9.501, 0.839, 10.32], [7.471, 5.282, 12.727], [9.695, 8.164, 13.193], [8.545, 7.534, 8.248], [7.51, 5.375, 20.642], [7.192, 1.01, 16.888], [2.258, 6.494, 20.938], [6.221, 3.866, 17.649], [0.639, 0.171, 16.982], [9.26, 1.243, 20.94], [7.172, 7.61, 16.745], [7.508, 7.902, 20.45], [9.844, 8.322, 14.803], [4.008, 3.911, 22.038], [4.0, 2.654, 20.455], [5.759, 7.867, 22.401], [2.258, 1.246, 20.94], [9.322, 6.288, 18.743], [5.76, 6.493, 20.933], [4.008, 9.16, 22.036], [2.261, 5.06, 22.468], [5.573, 5.294, 14.948], [4.81, 2.658, 14.226], [0.505, 7.901, 20.452], [7.521, 2.336, 18.255], [3.936, 7.521, 18.323], [3.978, 0.331, 18.259], [5.762, 5.059, 22.462], [0.507, 2.652, 20.457], [8.183, 7.752, 12.865], [0.588, 5.623, 18.112], [5.76, 1.244, 20.938], [9.259, 2.616, 22.41], [2.256, 7.868, 22.408], [5.759, 10.308, 22.465], [2.26, 10.31, 22.466], [4.008, 0.129, 20.646], [7.508, 2.651, 20.454], [4.186, 5.924, 17.18], [9.245, 7.224, 16.427], [5.798, 1.508, 15.502], [0.34, 2.106, 17.779], [7.112, 8.534, 18.445], [0.646, 7.624, 17.293], [5.253, 9.236, 18.061], [0.508, 9.156, 22.037], [7.509, 9.156, 22.035], [9.26, 10.306, 22.467], [2.321, 6.4, 18.912], [4.195, 1.628, 16.785], [9.297, 1.234, 18.877], [0.538, 9.256, 18.335], [9.033, 8.914, 17.98], [7.51, 0.126, 20.648], [6.225, 5.676, 16.652], [6.245, 4.005, 13.543], [9.258, 7.865, 22.404], [9.209, 3.902, 15.491], [0.168, 2.41, 15.756], [7.51, 3.91, 22.035], [5.629, 1.382, 18.944], [9.258, 5.059, 22.464], [4.529, 4.677, 12.417], [0.509, 3.908, 22.041], [2.67, 9.168, 18.248], [5.758, 2.619, 22.406], [-0.008, 5.488, 16.227], [0.509, 0.125, 20.647], [0.511, 5.374, 20.648], [2.258, 2.618, 22.412], [9.261, 6.492, 20.935], [4.0, 7.904, 20.452], [2.295, 1.357, 18.827], [4.008, 5.377, 20.647], [3.752, 9.08, 12.563], [7.389, 2.933, 14.96], [9.606, 4.11, 13.592], [0.66, 0.566, 14.456], [9.143, 3.376, 17.573], [2.776, 1.38, 10.738], [5.87, 6.836, 18.857], [3.129, 2.737, 12.563], [5.294, 10.325, 14.604], [8.121, 5.574, 15.876], [3.835, 3.668, 18.204], [4.102, 9.547, 10.308]]}, "notes_on_the_results": {"known_limit": "Where our DFT code holds a lanthanide's 4f shell in the core, it uses pslibrary's PAW files with an added f projector. That projector was set by agreement with VASP, so a repeat in VASP isn't wholly independent. "}, "run_times": ["melt and quench of 2 cells with the learned potential PET-MAD, 64 runs (154 atoms): 2,975 to 7,373 s each on 4 vCPUs (AMD EPYC, Intel Xeon).", "r²SCAN relaxation in our DFT code, 128 runs (154 atoms): 126 to 710 s each on 16 vCPUs (AMD EPYC, Intel Xeon).", "HSE06 single point in our DFT code, 4 runs (154 atoms): 412 to 942 s each on 16 vCPUs (AMD EPYC, Intel Xeon)."]}